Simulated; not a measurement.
{"formula": "Tl2MnSiS4", "space_group": "P-1", "property": "magnetic ground state among collinear orders", "method": {"name": "r²SCAN+rVV10", "program": "dft", "known_error": "On insulators without a U in our tests, it told rightly whether a magnet has a net moment or is an antiferromagnet in 124 of 135, missed measured ordered moments by 0.4 μB on average, and gave an order to 9 of 22 that really have none. Its competing phases and elements may have used any of our builds. Put on one zero, their energies agreed within 0.13 meV per atom in nine of ten, but about one magnetic run in fifty ended in another state."}, "notes": ["The moments are spins alone, and a site's is that within a sphere whose radius is about 0.4 of its atom's shortest bond.", "The values with spin–orbit coupling rest on a further run, with no atom moved and the spins started along c. All the others leave it out.", "Without a U, the gap in r²SCAN+rVV10 of a compound with moments on an open d shell can be several times too narrow.", "With spin–orbit coupling a gap in r²SCAN+rVV10 is usually too narrow, so it needn't be nearer the real one than the gap without."], "caution": "Some of these results are doubtful; see the notes after them.", "values": {"magnetic_order": "antiferromagnetic", "kind_of_order_is_decided_in_this_method": true, "net_moment_μB_per_formula_unit": 0.0, "site_moments_μB": {"Mn": [4.15, -4.15]}, "with_spin_orbit": {"sizes_of_spin_moments_μB": {"Mn": 4.15}}, "without_it_on_the_same_k_points": {"sizes_of_spin_moments_μB": {"Mn": 4.15}}, "list_of_orders": [{"order": "the ground state's order (spins opposed in all of the Mn–Mn pairs at 5.92 Å, all at 5.94 Å, none at 6.87 Å and all at 6.90 Å)", "energy_meV_per_magnetic_atom": -12.8}, {"order": "spins opposed in all of the Mn–Mn pairs at 5.92 Å, all at 5.94 Å, all at 6.87 Å and none at 6.90 Å", "energy_meV_per_magnetic_atom": -12.8}, {"order": "spins opposed in all of the Mn–Mn pairs at 5.92 Å, none at 5.94 Å, all at 6.87 Å and none at 6.90 Å", "energy_meV_per_magnetic_atom": -11.1}, {"order": "spins opposed in all of the Mn–Mn pairs at 5.92 Å, half at 5.94 Å, all at 6.87 Å and all at 6.90 Å", "energy_meV_per_magnetic_atom": -11.0}, {"order": "parallel spins", "energy_meV_per_magnetic_atom": 0}]}, "structure": {"cell": {"a": 5.916, "b": 7.028, "c": 11.106, "alpha": 77.24, "beta": 74.56, "gamma": 65.11}, "sites": [["Tl", "2i", 0.0832, 0.2125, 0.3935], ["Tl", "2i", 0.3109, 0.7121, 0.8937], ["Mn", "2i", 0.4266, 0.249, 0.7497], ["Si", "2i", 0.0744, 0.7504, 0.25], ["S", "2i", 0.006, 0.5531, 0.1548], ["S", "2i", 0.2581, 0.9383, 0.1197], ["S", "2i", 0.2861, 0.0518, 0.6545], ["S", "2i", 0.316, 0.5623, 0.3802]], "relaxed_in": "r²SCAN+rVV10", "starting_structure": "a calculated one from the Alexandria database"}, "ground_state": {"method": "r²SCAN+rVV10", "program": "dft", "energy_above_hull_meV_per_atom": 25}, "notes_on_the_results": {"notes": ["By their coarse meshes of k-points, the list's energies can be several meV off.", "The crystal's structure is within 0.1 Å of space group C2/c.", "The crystal's relaxation began in space group Fddd with 16 atoms in the primitive cell, and didn't keep that symmetry.", "Spins are opposed in all of the Mn–Mn pairs at 5.92 Å and in all at 5.94 Å. The spins form alternating (1 −1 1) layers, 3.3 Å apart.", "This is the lowest state found from 28 collinear starts. The list's distances and energies, per Mn, are from rougher runs with fewer k-points, on one structure close to the final one. With the two compared states relaxed and with the full k-points, this state lies 12.6 meV per Mn below parallel spins. The list leaves out further states.", "Parallel spins end 413 meV per Mn lower from a later start than from their first one, which may come from another structure, other moments or another filling of the orbitals.", "The ground state's band edges weren't searched for again with spin–orbit coupling, so its gap with that may be too wide."]}}